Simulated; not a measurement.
{"material": "amorphous SiO₂/largely crystalline HfO₂ with an oxide layer of 50% Hg and 50% Ta", "family": "dipole layers between amorphous silica and largely crystalline hafnia", "design": {"dopant": "Hg", "codopant": "Ta", "share": 50}, "added_cations_1e14_per_cm2": {"Hg": 3.63, "Ta": 3.63}, "method": "Learned potentials made this structure. NEP89 quenched the two films, and PET-MAD relaxed them, and then, with every mass set to 25 u, melted the middle of the stack at 5000 K, held it at 3200 K for 4.5 ps, cooled it to 1400 K in 9 ps and then to 100 K, and relaxed it. r²SCAN at 500 eV (PAW, Γ point, dipole correction) then relaxed it for up to 12 steps, towards 0.12 eV/Å. Atoms tagged 0 stayed where the potentials put them, and those tagged 2 moved as one body. The undoped stacks' and crystalline oxides' values were calculated beforehand in the DFT code, with the same PAW files. A threshold shift is the vacuum step of a blank, which is the same stack with a layer of HfO₂, less this stack's.", "check_against_measurements": "This method missed its check: for six elements, differences between mean shifts were 0.32 V off, where 0.25 was allowed and predicting no change gives 0.44. That supports a large change's direction, and not its size. The other quantities are unchecked. No measured shift was compared for Hg.", "limits": "There is no silicon channel, gate metal or fixed charge, and the layer was put at the interface by hand. The potentials have no explicit long-range electrostatics. PET-MAD's energies favour large dipoles more than r²SCAN's do, so it probably exaggerates differences between layers. The slab's free faces can set its gap. The melt's height is fixed by an assumed volume for each oxide, which the added thickness mostly repeats.", "note": "This is one small glass. Its step scatters from glass to glass by 0.6 to 1.2 V, depending on the layer, so only the mean of many is a prediction. A state's shares are as the DFT code divides it among the atoms, and another division would give other shares.", "zero_of_the_shifts": "The blank only adds HfO₂ to HfO₂, which should shift nothing, yet its vacuum step lies 0.26 ± 0.05 V from that of the stack with no layer, for an unknown cause. So the zero of these shifts is unsure by about that much, and those from the blank were mostly more negative than the measured ones.", "r2SCAN": {"vacuum_step_hafnia_less_silica_eV": -0.111, "slab_gap_eV": 2.327, "highest_filled_state_shares": {"Si": 0.0, "O": 0.94, "Hf": 0.06, "Hg": 0.01, "Ta": 0.0}, "lowest_empty_state_shares": {"Si": 0.0, "O": 0.47, "Hf": 0.03, "Hg": 0.4, "Ta": 0.1}, "threshold_shift_V": -1.05, "largest_force_left_eV_per_angstrom": 0.047, "dopants": {"Hg": {"effective_coordination_number": 3.66, "oxygen_bond_angstrom": 2.229, "share_of_its_oxygens_on_Si": 0.07, "share_of_its_oxygens_on_Hf": 0.79}, "Ta": {"effective_coordination_number": 4.96, "oxygen_bond_angstrom": 1.941, "share_of_its_oxygens_on_Si": 0.11, "share_of_its_oxygens_on_Hf": 0.79}}, "Si_O_Si_bridges": 47, "oxygens_on_one_Si": 2, "O_O_bonds": 0}, "structure_from_the_learned_potentials": {"cell_angstrom": [10.5, 10.5, 30.0], "elements": "Si Si O O Si O Si O Si Si O O O O O O Si O O Si O O Si O O O O O Si O O O O Si O O Si Si O O Si O Si Si O O Si Si O O O O O O Si O O O O O O O Si O O Si O Si Si O O Si O O O O O O Hf O Hf O O O Hf O O O O O O O Hf O O Hf O O O Hf O Hf Hf Hf Hf O Hf O Hf Hf O Hf O O O O O Hf O O Hf Hf O O Hf Hf O O O O O O O O O Hf Hf O O O Hf O Hf Hf Hg O Ta Ta O O O Ta O O O O O O O Hg Ta O O Hg O Hg", "tags": "0101000011100001110111100100111111100110000111000101011000111001111011102221111221112111112212221111212212212112212121122121211112111222112111121111111111111111111111", "positions_angstrom": [[4.026, 0.804, 6.283], [8.11, 3.871, 11.912], [7.85, 9.579, 5.436], [7.635, 6.753, 10.066], [6.425, 9.243, 6.194], [7.815, 1.216, 8.65], [9.622, 6.257, 6.112], [5.628, 2.714, 8.93], [4.747, 7.962, 11.104], [2.77, 2.49, 10.81], [1.317, 5.579, 11.923], [0.784, 2.546, 5.592], [5.471, 4.987, 5.643], [0.204, 5.222, 5.411], [9.85, 6.064, 7.73], [5.265, 7.761, 9.552], [6.972, 2.174, 9.662], [1.872, 9.998, 9.775], [6.724, 6.075, 7.704], [6.294, 6.519, 9.194], [10.426, 4.479, 9.924], [3.679, 3.766, 10.429], [0.478, 4.218, 11.44], [9.876, 7.841, 5.765], [8.093, 5.905, 5.602], [4.53, 9.471, 11.651], [2.8, 4.302, 5.531], [1.184, 4.244, 7.604], [7.446, 6.867, 11.682], [6.464, 1.256, 10.88], [1.683, 6.17, 9.278], [2.241, 1.995, 9.374], [7.427, 2.74, 12.85], [4.718, 4.025, 9.22], [5.576, 5.225, 9.832], [3.598, 0.368, 7.816], [8.024, 10.09, 8.56], [1.846, 6.703, 10.802], [5.92, 7.32, 12.036], [4.524, 2.376, 6.126], [1.084, 0.961, 5.895], [5.212, 10.276, 5.81], [9.383, 9.387, 6.006], [8.668, 9.538, 11.541], [9.68, 3.85, 12.278], [3.548, 1.387, 11.656], [1.238, 4.073, 5.992], [2.177, 0.593, 8.605], [4.113, 4.438, 7.783], [5.603, 0.887, 13.246], [6.049, 7.687, 5.796], [3.335, 7.144, 11.235], [2.629, 0.649, 5.414], [8.017, 9.508, 10.056], [6.921, 1.261, 12.433], [6.734, 9.429, 7.796], [9.28, 9.691, 7.612], [1.032, 0.646, 7.482], [7.818, 3.398, 10.356], [1.493, 2.996, 11.646], [0.809, 7.913, 10.913], [10.432, 10.447, 5.313], [4.257, 4.004, 6.226], [8.004, 0.077, 12.587], [7.647, 5.38, 12.281], [1.095, 9.488, 11.121], [10.138, 10.146, 11.283], [0.467, 5.274, 8.624], [4.236, 0.272, 12.6], [8.485, 8.033, 12.164], [1.837, 9.683, 12.521], [6.55, 6.152, 6.109], [5.418, 9.825, 23.875], [7.883, 8.406, 22.532], [2.868, 9.949, 23.988], [6.389, 3.107, 19.697], [3.832, 3.067, 19.778], [0.198, 1.2, 22.013], [2.306, 3.134, 18.333], [10.391, 9.977, 24.031], [9.719, 1.402, 23.678], [0.929, 3.124, 16.602], [0.108, 8.278, 21.974], [0.061, 4.988, 14.732], [9.486, 4.74, 23.545], [1.194, 6.66, 20.265], [0.965, 1.172, 18.171], [6.628, 6.254, 20.274], [6.209, 10.215, 20.345], [0.191, 4.818, 21.95], [2.979, 6.606, 23.916], [7.908, 4.554, 22.361], [5.208, 1.457, 19.859], [0.483, 3.065, 23.825], [8.352, 6.432, 24.006], [6.639, 10.01, 22.305], [3.628, 2.535, 16.894], [3.239, 7.796, 14.853], [3.221, 4.78, 14.799], [2.153, 6.529, 18.506], [5.447, 1.35, 22.069], [7.653, 6.447, 18.526], [4.122, 8.289, 23.426], [1.812, 3.061, 22.299], [7.233, 3.115, 17.761], [2.635, 8.316, 22.012], [1.524, 10.012, 22.382], [5.502, 9.496, 15.73], [4.174, 1.102, 23.679], [10.194, 1.259, 19.982], [3.334, 4.863, 17.838], [9.545, 8.081, 23.583], [0.292, 6.492, 23.887], [5.315, 4.897, 21.9], [2.713, 4.854, 22.071], [1.209, 2.97, 20.192], [5.7, 1.793, 24.687], [5.076, 4.841, 19.84], [8.969, 3.183, 16.168], [8.57, 3.012, 24.387], [6.848, 6.381, 22.488], [10.015, 4.555, 20.037], [7.958, 0.922, 22.957], [0.869, 8.266, 18.278], [4.242, 4.99, 23.58], [1.758, 6.054, 14.577], [6.09, 7.724, 17.828], [8.969, 1.659, 18.199], [8.715, 4.57, 18.286], [3.399, 3.066, 23.749], [9.145, 2.862, 20.496], [6.134, 3.181, 16.109], [0.785, 4.797, 18.423], [5.471, 6.818, 23.863], [2.652, 1.198, 22.157], [1.606, 6.516, 22.318], [4.586, 4.413, 16.232], [9.164, 6.471, 20.004], [5.931, 4.345, 24.367], [3.762, 0.262, 18.952], [2.122, 9.916, 18.249], [5.311, 6.273, 15.685], [10.137, 8.322, 19.89], [6.76, 2.859, 23.447], [7.434, 10.003, 18.203], [3.493, 0.054, 14.018], [4.846, 7.906, 16.398], [10.086, 1.705, 16.693], [3.809, 6.432, 19.721], [1.271, 9.988, 20.208], [6.304, 1.21, 18.049], [2.102, 9.245, 14.467], [1.326, 6.174, 16.506], [8.588, 8.334, 18.415], [5.419, 8.228, 21.876], [1.894, 10.034, 16.155], [9.02, 6.434, 16.633], [3.344, 8.15, 17.64], [9.179, 10.094, 20.246], [4.825, 8.419, 19.788], [10.196, 4.886, 16.557], [0.719, 7.933, 14.312], [6.105, 4.961, 17.986], [4.652, 0.893, 16.128], [9.71, 0.113, 15.818], [9.57, 8.452, 16.05]]}, "structure_after_r2SCAN": {"cell_angstrom": [10.5, 10.5, 30.0], "elements": "Si Si O O Si O Si O Si Si O O O O O O Si O O Si O O Si O O O O O Si O O O O Si O O Si Si O O Si O Si Si O O Si Si O O O O O O Si O O O O O O O Si O O Si O Si Si O O Si O O O O O O Hf O Hf O O O Hf O O O O O O O Hf O O Hf O O O Hf O Hf Hf Hf Hf O Hf O Hf Hf O Hf O O O O O Hf O O Hf Hf O O Hf Hf O O O O O O O O O Hf Hf O O O Hf O Hf Hf Hg O Ta Ta O O O Ta O O O O O O O Hg Ta O O Hg O Hg", "tags": "0101000011100001110111100100111111100110000111000101011000111001111011102221111221112111112212221111212212212112212121122121211112111222112111121111111111111111111111", "positions_angstrom": [[4.026, 0.804, 6.283], [8.07, 3.853, 11.904], [7.85, 9.579, 5.436], [7.634, 6.726, 10.064], [6.425, 9.243, 6.194], [7.815, 1.216, 8.65], [9.622, 6.257, 6.112], [5.628, 2.714, 8.93], [4.739, 7.934, 11.057], [2.765, 2.469, 10.828], [1.322, 5.527, 11.878], [0.784, 2.546, 5.592], [5.471, 4.987, 5.643], [0.204, 5.222, 5.411], [9.85, 6.064, 7.73], [5.252, 7.727, 9.51], [6.961, 2.164, 9.659], [1.856, 9.958, 9.721], [6.724, 6.075, 7.704], [6.295, 6.494, 9.193], [10.41, 4.472, 9.905], [3.677, 3.74, 10.436], [0.449, 4.175, 11.414], [9.876, 7.841, 5.765], [8.093, 5.905, 5.602], [4.532, 9.461, 11.524], [2.8, 4.302, 5.531], [1.184, 4.244, 7.604], [7.438, 6.851, 11.678], [6.444, 1.238, 10.865], [1.713, 6.131, 9.254], [2.239, 1.98, 9.386], [7.367, 2.731, 12.836], [4.709, 4.013, 9.223], [5.568, 5.21, 9.837], [3.598, 0.368, 7.816], [8.024, 10.09, 8.56], [1.843, 6.67, 10.774], [5.905, 7.303, 11.999], [4.524, 2.376, 6.126], [1.084, 0.961, 5.895], [5.212, 10.276, 5.81], [9.383, 9.387, 6.006], [8.644, 9.522, 11.521], [9.642, 3.781, 12.215], [3.519, 1.357, 11.677], [1.238, 4.073, 5.992], [2.177, 0.593, 8.605], [4.113, 4.438, 7.783], [5.577, 0.824, 13.211], [6.049, 7.687, 5.796], [3.323, 7.122, 11.219], [2.629, 0.649, 5.414], [7.976, 9.485, 10.044], [6.895, 1.243, 12.421], [6.734, 9.429, 7.796], [9.28, 9.691, 7.612], [1.032, 0.646, 7.482], [7.786, 3.395, 10.347], [1.47, 2.963, 11.638], [0.778, 7.858, 10.832], [10.432, 10.447, 5.313], [4.257, 4.004, 6.226], [8.007, 0.084, 12.559], [7.642, 5.369, 12.286], [1.055, 9.435, 11.043], [10.109, 10.111, 11.206], [0.467, 5.274, 8.624], [4.222, 0.192, 12.551], [8.466, 8.024, 12.16], [1.808, 9.625, 12.427], [6.55, 6.152, 6.109], [5.31, 9.465, 23.624], [7.776, 8.046, 22.281], [2.76, 9.589, 23.737], [6.326, 2.775, 19.45], [3.773, 2.74, 19.571], [0.087, 0.858, 21.755], [2.293, 2.783, 18.076], [10.283, 9.616, 23.78], [9.612, 1.042, 23.427], [0.955, 2.766, 16.33], [-0.001, 7.906, 21.718], [0.145, 4.691, 14.469], [9.379, 4.38, 23.294], [1.113, 6.272, 20.0], [0.907, 0.826, 17.926], [6.564, 5.895, 20.026], [6.125, 9.863, 20.091], [0.085, 4.46, 21.7], [2.872, 6.246, 23.664], [7.8, 4.194, 22.11], [5.145, 1.132, 19.634], [0.376, 2.705, 23.573], [8.245, 6.072, 23.755], [6.532, 9.65, 22.054], [3.659, 2.204, 16.689], [3.262, 7.541, 14.647], [3.259, 4.474, 14.551], [2.115, 6.194, 18.256], [5.34, 0.99, 21.818], [7.607, 6.084, 18.296], [4.015, 7.928, 23.175], [1.705, 2.701, 22.048], [7.216, 2.766, 17.549], [2.528, 7.955, 21.761], [1.416, 9.652, 22.13], [5.588, 9.135, 15.494], [4.067, 0.742, 23.428], [10.129, 0.934, 19.708], [3.32, 4.521, 17.602], [9.437, 7.721, 23.332], [0.185, 6.132, 23.636], [5.216, 4.538, 21.644], [2.605, 4.493, 21.82], [1.144, 2.627, 19.927], [5.593, 1.432, 24.435], [5.002, 4.5, 19.584], [9.022, 2.875, 15.855], [8.462, 2.652, 24.136], [6.741, 6.02, 22.237], [9.989, 4.221, 19.759], [7.851, 0.562, 22.706], [0.827, 7.918, 18.026], [4.134, 4.629, 23.329], [1.83, 5.786, 14.361], [6.045, 7.366, 17.631], [8.942, 1.337, 17.884], [8.686, 4.234, 18.012], [3.291, 2.706, 23.498], [9.08, 2.537, 20.189], [6.151, 2.828, 15.872], [0.761, 4.45, 18.136], [5.364, 6.458, 23.611], [2.545, 0.837, 21.906], [1.498, 6.156, 22.066], [4.598, 4.078, 16.009], [9.102, 6.119, 19.76], [5.823, 3.985, 24.115], [3.681, 0.0, 18.704], [2.074, 9.588, 18.046], [5.299, 5.958, 15.475], [10.077, 7.964, 19.629], [6.652, 2.499, 23.196], [7.406, 9.652, 17.97], [3.519, -0.192, 13.94], [4.847, 7.596, 16.173], [10.091, 1.364, 16.397], [3.747, 6.1, 19.478], [1.211, 9.63, 19.971], [6.285, 0.869, 17.841], [2.09, 8.986, 14.306], [1.365, 5.856, 16.268], [8.54, 7.961, 18.161], [5.301, 7.874, 21.624], [1.835, 9.76, 15.969], [9.053, 6.103, 16.355], [3.328, 7.853, 17.416], [9.131, 9.753, 19.945], [4.768, 8.077, 19.53], [10.213, 4.545, 16.274], [0.757, 7.661, 14.06], [6.067, 4.61, 17.733], [4.749, 0.567, 15.935], [9.692, -0.231, 15.51], [9.511, 8.132, 15.803]]}, "run_times": ["melt and quench of 2 cells with the learned potential PET-MAD, 64 runs (166 atoms): 2,967 to 5,848 s each on 4 vCPUs (AMD EPYC, Intel Xeon).", "r²SCAN relaxation, 120 runs (166 atoms): 178 to 1,209 s each on 16 vCPUs (AMD EPYC, Intel Xeon).", "HSE06 single point, 3 runs (166 atoms): 631 to 930 s each on 16 vCPUs (AMD EPYC, Intel Xeon)."]}